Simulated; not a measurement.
{"formula": "LiLaTiO4", "space_group": "P4/nmm", "property": "spin–orbit splittings at the band edges", "method": {"name": "r²SCAN with spin–orbit coupling", "program": "dft", "known_error": "In our tests on 11 semiconductors with no atom heavier than tellurium, r²SCAN's split-off energies were typically 5% under the measured ones (in Carrier and Wei, arXiv:cond-mat/0403409), while its gaps are usually too narrow, and its spin splittings have had only one test against measurement (Sakano et al., arXiv:1205.3005)."}, "notes": ["The bands, and so the gap, were made self-consistent with spin–orbit coupling, with no atom moved.", "The crystal has an inversion, which with time reversal keeps every level twofold, so no band's spins are split.", "Coordinates of k are in the reciprocal axes of the conventional cell.", "The remaining notes are on the crystal's structure and ground state.", "The gap in r²SCAN is typically 20 to 30% too narrow, by our tests."], "values": {"r²SCAN_gap_without_the_coupling_eV": 2.84, "r²SCAN_gap_with_the_coupling_eV": 2.84, "valence_top_at": "near k = (0.17, 0, 0)", "conduction_bottom_at": "Γ", "valence_spin_splitting_meV": 0, "valence_spin_splitting_coefficient_α_eV_Å": 0, "conduction_spin_splitting_meV": 0, "conduction_spin_splitting_coefficient_α_eV_Å": 0}, "structure": {"origin_choice": 2, "cell": {"a": 3.746, "c": 12.233}, "sites": [["Li", "2a", 0.75, 0.25, 0], ["La", "2c", 0.25, 0.25, 0.3816], ["Ti", "2c", 0.25, 0.25, 0.7965], ["O", "2c", 0.25, 0.25, 0.5768], ["O", "2c", 0.25, 0.25, 0.9416], ["O", "4f", 0.75, 0.25, 0.2428]], "relaxed_in": "r²SCAN", "starting_structure": "a measured one from the Crystallography Open Database"}, "ground_state": {"method": "r²SCAN", "program": "dft", "energy_above_hull_meV_per_atom": 23, "magnetic_order": "none"}, "notes_on_the_results": {"notes": ["Without the coupling, neither edge is a threefold level that lies clear of the other bands, so no split-off energy is given."]}, "run_times": {"this_property": ["r²SCAN+SOC single point with band energies (14 atoms, 50 k-points, with a search for the band edges over many further k-points): 12 s on 16 vCPUs (AMD EPYC)."]}}